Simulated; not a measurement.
{"material": "amorphous SiO₂/largely crystalline HfO₂ with an oxide layer of 75% Ti and 25% Mg", "family": "dipole layers between amorphous silica and largely crystalline hafnia", "design": {"dopant": "Mg", "codopant": "Ti", "share": 75}, "added_cations_1e14_per_cm2": {"Mg": 1.81, "Ti": 5.44}, "method": "Learned potentials made this structure. NEP89 quenched the two films, and PET-MAD relaxed them, and then, with every mass set to 25 u, melted the middle of the stack at 5000 K, held it at 3200 K for 4.5 ps, cooled it to 1400 K in 9 ps and then to 100 K, and relaxed it. r²SCAN at 500 eV (PAW, Γ point, dipole correction) then relaxed it for up to 12 steps, towards 0.12 eV/Å. Atoms tagged 0 stayed where the potentials put them, and those tagged 2 moved as one body. The undoped stacks' and crystalline oxides' values were calculated beforehand in the DFT code, with the same PAW files. A threshold shift is the vacuum step of a blank, which is the same stack with a layer of HfO₂, less this stack's.", "check_against_measurements": "This method missed its check: for six elements, differences between mean shifts were 0.32 V off, where 0.25 was allowed and predicting no change gives 0.44. That supports a large change's direction, and not its size. The other quantities are unchecked. Measured with Ti alone, in other stacks: about +0.25 V for 1 nm of its oxide (Maeng et al., Applied Physics Letters 96, 082905, 2010).", "limits": "There is no silicon channel, gate metal or fixed charge, and the layer was put at the interface by hand. The potentials have no explicit long-range electrostatics. PET-MAD's energies favour large dipoles more than r²SCAN's do, so it probably exaggerates differences between layers. The slab's free faces can set its gap. The melt's height is fixed by an assumed volume for each oxide, which the added thickness mostly repeats.", "note": "This is one small glass. Its step scatters from glass to glass by 0.6 to 1.2 V, depending on the layer, so only the mean of many is a prediction. A state's shares are as the DFT code divides it among the atoms, and another division would give other shares.", "zero_of_the_shifts": "The blank only adds HfO₂ to HfO₂, which should shift nothing, yet its vacuum step lies 0.26 ± 0.05 V from that of the stack with no layer, for an unknown cause. So the zero of these shifts is unsure by about that much, and those from the blank were mostly more negative than the measured ones. This layer's mean shift is negative from the blank and positive from the stack with no layer, so the calculation doesn't show which way it moves a threshold.", "threshold_shift_of_all_cells_V": {"mean": -0.209, "standard_error": 0.064, "cells": 125, "mean_from_the_stack_with_no_layer": 0.057}, "r2SCAN": {"vacuum_step_hafnia_less_silica_eV": -1.621, "slab_gap_eV": 3.15, "highest_filled_state_shares": {"Si": 0.0, "O": 0.94, "Hf": 0.03, "Ti": 0.01, "Mg": 0.01}, "lowest_empty_state_shares": {"Si": 0.0, "O": 0.2, "Hf": 0.03, "Ti": 0.76, "Mg": 0.0}, "threshold_shift_V": -0.4, "largest_force_left_eV_per_angstrom": 0.051, "dopants": {"Mg": {"effective_coordination_number": 4.23, "oxygen_bond_angstrom": 2.029, "share_of_its_oxygens_on_Si": 0.14, "share_of_its_oxygens_on_Hf": 0.57}, "Ti": {"effective_coordination_number": 4.31, "oxygen_bond_angstrom": 1.863, "share_of_its_oxygens_on_Si": 0.35, "share_of_its_oxygens_on_Hf": 0.62}}, "Si_O_Si_bridges": 43, "oxygens_on_one_Si": 10, "O_O_bonds": 0}, "structure_from_the_learned_potentials": {"cell_angstrom": [10.5, 10.5, 29.0], "elements": "Si O O Si O O Si O O O O O O O O O O O Si Si O Si O O O O Si Si O O Si O O Si Si O Si O Si Si O O O O Si Si O O O O O O O Si Si O O O Si Si Si O O Si O O O Si O O O Si O Hf Hf O Hf O O O Hf O O Hf O O O O O O Hf Hf Hf O O O O Hf O Hf Hf O O Hf Hf O O Hf O Hf Hf O Hf O Hf O Hf O O O O O Hf O O Hf O O O Hf O O O O O O O O O O O Hf O Hf O Ti O Ti O O O O O Ti O O Ti O Mg O Ti O Ti O Mg O", "tags": "1101100101110010011011110110010001000101000001111001001000110110100010101112221221122122211212112222111212211222211211112211221211212112212211121111111111111111111111", "positions_angstrom": [[4.086, 9.288, 11.666], [3.475, 6.684, 9.985], [6.627, 9.704, 5.6], [9.308, 0.235, 10.871], [9.406, 8.522, 14.074], [6.718, 4.893, 7.794], [4.509, 2.993, 8.507], [5.876, 2.959, 9.39], [7.6, 8.615, 7.892], [0.034, 9.689, 10.632], [5.201, 5.728, 11.728], [5.35, 8.374, 12.121], [5.556, 5.339, 5.457], [1.045, 4.351, 6.118], [4.167, 9.856, 10.126], [8.348, 3.036, 8.458], [1.243, 9.675, 5.731], [7.694, 4.706, 10.356], [0.502, 4.83, 11.962], [0.204, 8.68, 6.508], [2.754, 8.363, 11.82], [6.236, 0.714, 15.423], [3.99, 10.403, 12.807], [1.002, 3.732, 13.024], [4.457, 6.346, 7.577], [9.023, 0.457, 12.436], [6.061, 7.083, 11.476], [7.862, 9.688, 6.677], [9.864, 2.401, 6.421], [0.082, 4.143, 10.572], [4.021, 10.445, 8.617], [7.293, 3.114, 6.009], [2.915, 6.08, 5.484], [0.549, 2.694, 10.008], [3.371, 5.82, 8.639], [4.822, 3.277, 6.928], [7.117, 3.914, 9.038], [7.984, 10.019, 10.151], [1.555, 5.878, 6.373], [8.032, 5.13, 11.898], [3.652, 4.265, 9.057], [3.831, 10.454, 5.497], [1.917, 5.953, 7.955], [3.85, 1.557, 8.706], [6.113, 4.17, 6.456], [2.154, 2.645, 12.587], [6.456, 7.636, 9.993], [7.464, 6.643, 12.179], [2.837, 4.223, 16.3], [1.891, 1.73, 6.35], [5.171, 9.845, 7.635], [1.767, 2.226, 11.025], [8.015, 0.734, 7.166], [0.844, 2.901, 6.854], [2.271, 7.09, 10.987], [9.223, 9.119, 5.999], [2.683, 10.059, 7.781], [0.941, 3.118, 8.468], [10.482, 8.445, 9.612], [7.707, 8.526, 9.488], [2.395, 0.167, 6.295], [7.833, 7.773, 16.717], [5.588, 4.821, 14.788], [8.362, 2.306, 6.987], [1.059, 7.382, 10.015], [4.749, 7.971, 5.578], [0.517, 7.113, 6.116], [4.431, 6.442, 5.962], [9.064, 7.683, 9.762], [0.293, 8.938, 8.115], [9.852, 1.6, 10.15], [5.069, 9.499, 6.036], [4.274, 7.11, 16.256], [6.319, 2.293, 19.468], [8.907, 0.43, 17.544], [3.652, 9.162, 21.723], [4.77, 7.414, 22.012], [6.135, 0.411, 23.485], [9.662, 5.806, 18.038], [3.651, 5.667, 21.724], [4.768, 0.412, 22.01], [7.871, 5.768, 14.887], [7.43, 4.077, 19.536], [7.433, 9.156, 23.113], [3.652, 2.165, 21.722], [10.165, 7.513, 19.856], [8.903, 5.66, 21.724], [6.179, 2.157, 21.526], [8.577, 0.406, 23.535], [1.702, 5.887, 11.882], [6.38, 6.508, 15.979], [2.185, 9.161, 23.117], [0.926, 5.823, 19.291], [3.328, 3.914, 23.536], [2.062, 4.098, 19.206], [2.718, 1.708, 18.44], [8.577, 3.905, 23.534], [4.767, 3.915, 22.01], [8.582, 7.408, 23.541], [7.43, 2.156, 23.111], [3.62, 3.699, 18.01], [7.011, 0.515, 16.823], [3.364, 5.916, 13.833], [2.182, 2.163, 23.112], [3.656, 7.547, 18.294], [0.886, 3.913, 23.486], [8.904, 9.156, 21.723], [0.99, 9.056, 19.376], [8.328, 3.467, 16.167], [10.021, 7.408, 22.015], [10.017, 3.908, 22.011], [0.933, 9.151, 21.533], [7.432, 5.657, 23.113], [2.69, 9.495, 18.287], [4.229, 0.36, 17.921], [3.334, 7.415, 23.543], [0.948, 2.278, 19.329], [5.259, 9.016, 18.012], [5.133, 2.279, 17.814], [5.278, 0.406, 19.758], [6.181, 9.154, 21.529], [6.14, 7.408, 23.486], [2.502, 6.08, 15.663], [10.273, 2.217, 17.736], [6.136, 3.911, 23.484], [2.182, 5.663, 23.116], [1.904, 6.572, 17.599], [0.929, 2.156, 21.528], [4.936, 3.807, 19.922], [8.834, 3.818, 18.065], [6.18, 5.658, 21.528], [2.102, 9.535, 15.08], [0.93, 5.657, 21.53], [10.186, 3.911, 19.828], [7.976, 9.592, 18.888], [3.328, 0.414, 23.535], [8.902, 2.156, 21.72], [9.493, 0.18, 15.596], [0.891, 7.408, 23.491], [0.886, 0.413, 23.486], [6.769, 5.375, 17.468], [6.073, 5.599, 19.39], [5.004, 7.454, 19.929], [10.018, 0.407, 22.011], [4.313, 5.59, 18.365], [8.672, 10.109, 14.057], [4.58, 0.437, 15.777], [3.135, 0.206, 14.39], [0.126, 0.389, 19.781], [7.407, 7.255, 19.397], [2.056, 1.513, 13.729], [0.733, 6.784, 15.126], [7.562, 3.948, 12.884], [6.404, 8.933, 19.492], [2.22, 7.418, 19.83], [6.851, 10.098, 14.405], [8.836, 7.584, 18.177], [9.598, 5.512, 12.435], [9.501, 6.584, 14.223], [6.389, 2.179, 14.771], [4.519, 4.824, 13.196], [8.086, 1.885, 18.727], [7.255, 3.841, 14.735], [3.629, 3.323, 12.631], [0.349, 8.766, 15.568], [10.226, 8.993, 17.662]]}, "structure_after_r2SCAN": {"cell_angstrom": [10.5, 10.5, 29.0], "elements": "Si O O Si O O Si O O O O O O O O O O O Si Si O Si O O O O Si Si O O Si O O Si Si O Si O Si Si O O O O Si Si O O O O O O O Si Si O O O Si Si Si O O Si O O O Si O O O Si O Hf Hf O Hf O O O Hf O O Hf O O O O O O Hf Hf Hf O O O O Hf O Hf Hf O O Hf Hf O O Hf O Hf Hf O Hf O Hf O Hf O O O O O Hf O O Hf O O O Hf O O O O O O O O O O O Hf O Hf O Ti O Ti O O O O O Ti O O Ti O Mg O Ti O Ti O Mg O", "tags": "1101100101110010011011110110010001000101000001111001001000110110100010101112221221122122211212112222111212211222211211112211221211212112212211121111111111111111111111", "positions_angstrom": [[3.976, 9.297, 11.648], [3.45, 6.746, 9.944], [6.627, 9.704, 5.6], [9.257, 0.269, 10.796], [9.161, 8.81, 13.932], [6.718, 4.893, 7.794], [4.509, 2.993, 8.507], [5.876, 2.961, 9.392], [7.6, 8.615, 7.892], [-0.05, 9.669, 10.652], [5.13, 5.757, 11.673], [5.241, 8.392, 12.127], [5.556, 5.339, 5.457], [1.045, 4.351, 6.118], [4.125, 9.846, 10.116], [8.348, 3.036, 8.458], [1.243, 9.675, 5.731], [7.656, 4.78, 10.308], [0.4, 4.866, 11.875], [0.204, 8.68, 6.508], [2.645, 8.367, 11.774], [6.042, 1.075, 15.261], [3.837, 10.447, 12.75], [0.782, 3.791, 13.009], [4.457, 6.346, 7.577], [8.946, 0.686, 12.311], [5.96, 7.128, 11.427], [7.862, 9.688, 6.677], [9.864, 2.401, 6.421], [-0.084, 4.114, 10.539], [4.021, 10.445, 8.617], [7.293, 3.114, 6.009], [2.915, 6.08, 5.484], [0.487, 2.7, 9.977], [3.371, 5.82, 8.639], [4.822, 3.277, 6.928], [7.117, 3.914, 9.038], [7.919, 10.04, 10.131], [1.555, 5.878, 6.373], [8.013, 5.253, 11.814], [3.652, 4.265, 9.057], [3.831, 10.454, 5.497], [1.917, 5.953, 7.955], [3.85, 1.557, 8.706], [6.113, 4.17, 6.456], [1.978, 2.735, 12.619], [6.353, 7.705, 9.958], [7.39, 6.741, 12.102], [2.663, 4.662, 16.093], [1.891, 1.73, 6.35], [5.171, 9.845, 7.635], [1.673, 2.291, 11.05], [8.015, 0.734, 7.166], [0.844, 2.901, 6.854], [2.218, 7.075, 10.933], [9.223, 9.119, 5.999], [2.683, 10.059, 7.781], [0.941, 3.118, 8.468], [10.419, 8.441, 9.604], [7.647, 8.546, 9.482], [2.395, 0.167, 6.295], [7.644, 8.147, 16.507], [5.433, 5.146, 14.646], [8.362, 2.306, 6.987], [0.964, 7.35, 10.018], [4.749, 7.971, 5.578], [0.517, 7.113, 6.116], [4.431, 6.442, 5.962], [8.994, 7.692, 9.765], [0.293, 8.938, 8.115], [9.853, 1.546, 9.981], [5.069, 9.499, 6.036], [4.117, 7.504, 16.085], [6.122, 2.703, 19.267], [8.735, 0.831, 17.378], [3.456, 9.574, 21.52], [4.573, 7.826, 21.809], [5.938, 0.823, 23.281], [9.463, 6.204, 17.852], [3.454, 6.079, 21.521], [4.571, 0.824, 21.806], [7.708, 6.063, 14.743], [7.222, 4.486, 19.328], [7.236, 9.568, 22.91], [3.456, 2.577, 21.519], [9.962, 7.917, 19.665], [8.706, 6.072, 21.521], [5.982, 2.569, 21.323], [8.38, 0.818, 23.332], [1.728, 5.757, 11.717], [6.194, 6.882, 15.759], [1.988, 9.573, 22.914], [0.731, 6.24, 19.082], [3.132, 4.326, 23.333], [1.848, 4.515, 18.966], [2.521, 2.135, 18.239], [8.38, 4.317, 23.331], [4.57, 4.327, 21.807], [8.385, 7.82, 23.338], [7.233, 2.568, 22.907], [3.425, 4.114, 17.799], [6.85, 0.908, 16.647], [3.243, 6.284, 13.677], [1.985, 2.575, 22.909], [3.46, 7.972, 18.087], [0.689, 4.325, 23.283], [8.707, 9.568, 21.52], [0.787, 9.455, 19.179], [8.156, 3.757, 16.048], [9.824, 7.82, 21.812], [9.82, 4.32, 21.808], [0.736, 9.563, 21.33], [7.236, 6.069, 22.91], [2.497, 9.922, 18.131], [4.026, 0.776, 17.76], [3.137, 7.827, 23.34], [0.765, 2.683, 19.135], [5.072, 9.436, 17.824], [4.94, 2.682, 17.61], [5.078, 0.818, 19.569], [5.984, 9.566, 21.326], [5.944, 7.82, 23.283], [2.314, 6.515, 15.465], [10.096, 2.61, 17.554], [5.939, 4.323, 23.281], [1.985, 6.075, 22.913], [1.69, 7.028, 17.385], [0.732, 2.568, 21.325], [4.733, 4.207, 19.718], [8.664, 4.207, 17.921], [5.983, 6.07, 21.325], [1.989, 9.589, 15.048], [0.733, 6.069, 21.327], [9.994, 4.31, 19.639], [7.8, 9.963, 18.689], [3.131, 0.826, 23.331], [8.705, 2.568, 21.517], [9.336, 0.497, 15.439], [0.694, 7.82, 23.288], [0.69, 0.825, 23.282], [6.51, 5.777, 17.272], [5.852, 6.007, 19.191], [4.801, 7.876, 19.728], [9.821, 0.819, 21.808], [4.072, 6.006, 18.214], [8.48, 10.419, 13.93], [4.402, 0.742, 15.638], [2.981, 0.284, 14.319], [-0.08, 0.79, 19.569], [7.188, 7.656, 19.194], [1.849, 1.559, 13.716], [0.516, 7.082, 14.902], [7.641, 4.083, 12.844], [6.201, 9.337, 19.297], [2.02, 7.818, 19.631], [6.65, 10.464, 14.235], [8.62, 7.983, 17.984], [9.573, 5.721, 12.276], [9.309, 6.876, 13.998], [6.138, 2.542, 14.623], [4.294, 5.021, 13.161], [7.907, 2.273, 18.583], [7.119, 4.152, 14.63], [3.424, 3.448, 12.746], [0.11, 9.052, 15.417], [10.034, 9.362, 17.474]]}, "run_times": ["melt and quench of 2 cells with the learned potential PET-MAD, 64 runs (166 atoms): 2,293 to 5,733 s each on 4 vCPUs (AMD EPYC, Intel Xeon).", "r²SCAN relaxation, 127 runs (166 atoms): 90 to 1,188 s each on 16 vCPUs (AMD EPYC, Intel Xeon).", "HSE06 single point, 4 runs (166 atoms): 429 to 590 s each on 16 vCPUs (AMD EPYC)."]}